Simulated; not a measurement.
{"fragment": "COOH", "formula": "CHO2", "face": "hexagonal MoSi₂(10-11)", "about": "Part of a network of reactions for the thermal atomic layer deposition of MoSi2 on itself. The slab was cut from the crystal at rev-vdW-DF2's lattice (a = 4.612, c = 6.600 Å), and is 6.8 Å thick, with its lowest 45% of atoms held and Si outermost. In rev-vdW-DF2 it had the lowest surface energy, by only 0.7%, of 24 endings of 6 low-index faces that aren't polar, each in its smallest cell, at chemical potentials midway between those of the film's equilibria with its two neighbouring solids. In rev-vdW-DF2's tests of this slab with Cl, CO and an adatom, a finer k-mesh than the energies' moved an energy of adsorption by up to 0.02 eV (1.5%), a wider cell (where the site was the same) by 0.02 eV (1.3%), and more held layers by 0.03 eV (2.0%), where the percentages are of those energies' mean size. The solid MoSi2 of a cycle's reactions is the usual form, against which this one's static energy is +0.028 eV an atom in rev-vdW-DF2. The film is taken to be this form of the crystal, though it may grow in another, or be amorphous.", "method": "Plane-wave PAW DFT. rev-vdW-DF2 made the structures and vibrations, from starts that learned potentials proposed, and r²SCAN+rVV10, optB88-vdW and RPBE are single points on those structures. optB88-vdW is close kin to rev-vdW-DF2, so their agreement shows little, and RPBE has no dispersion, so it binds large fragments too weakly. A star marks what is adsorbed. Each fragment is alone in its cell on a clean face, where a film that grows is crowded and rough. Energies are electronic, with no zero-point energy unless they say so. The slab is Mo18Si42, with its lowest 27 atoms held, in a cell of 1.07 nm² by 22.5 Å, with a dipole correction. Its k-mesh is 2×2 shifted for structures and 3×3 for energies, which are extrapolated from a Gaussian smearing of 0.2 eV. Each energy had a search for lower electronic states. rev-vdW-DF2's also tested for a magnet, and the other methods have spin only where it found one. Free molecules and solids were relaxed in rev-vdW-DF2 too, in cells and meshes of their own, and each method has one cutoff for them and the slab. Atoms count as bonded within 1.22 times the sum of their covalent radii plus 0.1 Å, and hollows of different stacking aren't told apart. Wavenumbers are with the slab held still, so by the reduced mass the stretch of a bond to one of its atoms is too low, by up to about half where that atom is much the lighter.", "search": "The learned potential PET-MAD relaxed 112 starts, which were made by docking it at random sites. It then tried 64 changes to the lowest. Another learned potential relaxed 144 more starts. DFT relaxed 5 of the proposed structures.", "known_errors": ["Against 9 binding energies of H, O and small molecules on Ru, Rh and Ir, derived from measurements, the mean absolute error was 0.33 eV (29% of the mean size) in rev-vdW-DF2, 0.49 (43%) in r²SCAN+rVV10, 0.33 (29%) in optB88-vdW and 0.29 (25%) in RPBE. In rev-vdW-DF2, all of them were too strong. RPBE's error is mostly that of NH₃ and two alkanes, which it binds too weakly or not at all. In rev-vdW-DF2, 7 differences between them of over 0.2 eV (0.61 on average) were 25% off, and 100% had the right sign. So rev-vdW-DF2 missed our pass mark (0.2 eV and 25%, with differences under 50% off and 85% right in sign). Trends between faces are barely tested. No measured case had a halogen, a precursor or a large ligand, or was on Mo or a compound.", "A random 75 early fragments were searched again, about three times as hard and from another seed. In rev-vdW-DF2 that found a state over 0.1 eV lower (3% of a mean formation energy) in 6 of them, by at most 0.8 eV. The larger ones among them had had about 50 to 65 starts on PET-MAD, where later ones have 112."], "first_starts_that_became_something_else_on_PET-MAD": {"CO* + OH*": 11, "COH* + O*": 1}, "formation_energy_eV": {"reaction": "2 H2O(g) + CH4(g) → COOH* + 3.5 H2(g)", "rev-vdW-DF2": 1.19, "r²SCAN+rVV10": 1.27, "optB88-vdW": 1.1, "RPBE": 2.11, "range": "1.01 eV, 71% of their mean size (0.17 eV without RPBE)", "signs": "agree"}, "in_rev-vdW-DF2": {"bonded": "O to 1 Si; C to 1 Mo", "bonds_to_the_slab_Å": {"O1–Si(s)": [1.73], "C2–Mo(s)": [2.19]}, "own_bonds_Å": {"O1–C2": 1.31, "C2–O3": 1.33, "O3–H4": 0.98}, "bader_charge_e": -0.85, "bader_charges_e": {"O1": -1.35, "C2": 1.03, "O3": -1.09, "H4": 0.56}, "work_function_eV": {"clean": 5.07, "with_it": 5.01}, "d_band_centre_of_the_bonded_atoms_when_clean_eV": -0.1, "largest_move_of_a_slab_atom_Å": 0.85, "poses_and_their_eV_above_it_on_the_structures_mesh": [["O to 1 Si; C to 1 Mo", 0.0], ["O to 1 Si; C to 1 Mo and 1 Si", 0.17], ["O to 1 Mo; C to 1 Si", 0.24], ["O to 1 Si; C to 1 Si", 0.28], ["O to 1 Si; C to 1 Si", 0.47]], "structure_Å": "O1 0.00 0.00 1.28; C2 1.09 0.62 0.89; O3 1.87 0.77 1.96; H4 2.67 1.25 1.66; Si(s) -1.31 -0.34 0.20; Mo(s) 1.59 1.27 -1.14"}, "notes_on_the_results": {"doubts": ["It moves an atom of the slab by 0.85 Å, so it doesn't simply lie on the face as that was cut."]}, "run_times": ["a search for a fragment's poses with the learned potential PET-MAD (64 atoms): 452 s on 16 vCPUs (AMD EPYC).", "relaxations with a learned potential, and not DFT (64 atoms): 22 s on one shared H100.", "rev-vdW-DF2 relaxation of a slab, 6 runs (60 to 64 atoms): 35 to 246 s each on 16 vCPUs (AMD EPYC, Intel Xeon).", "rev-vdW-DF2 single point on a slab, with a search for lower electronic states, 3 runs (60 to 64 atoms): 17 to 371 s each on 16 vCPUs (AMD EPYC, Intel Xeon).", "r²SCAN+rVV10 single point on a slab, with a search for lower electronic states, 2 runs (60 to 64 atoms): 57 to 61 s each on 16 vCPUs (AMD EPYC).", "optB88-vdW single point on a slab, with a search for lower electronic states, 2 runs (60 to 64 atoms): 55 to 101 s each on 16 vCPUs (Intel Xeon).", "RPBE single point on a slab, with a search for lower electronic states, 2 runs (60 to 64 atoms): 22 to 34 s each on 16 vCPUs (AMD EPYC, Intel Xeon).", "rev-vdW-DF2 force constants of an adsorbate by finite differences in the DFT code (64 atoms): 378 s on 16 vCPUs (Intel Xeon)."]}